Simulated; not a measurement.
{"material": "amorphous Ta₅₅Ge₂₅Si₁₄Nb₆ oxide", "family": "optical oxide films and glasses", "design": {"base": "Ta", "second": "Ge", "second_percent": 25, "third": "Si", "third_percent": 14, "fourth": "Nb", "fourth_percent": 6}, "nominal_atomic_percent": {"Ge": 7.56, "Nb": 1.82, "O": 69.74, "Si": 4.24, "Ta": 16.64}, "method": "One cell of this glass, which learned potentials quenched from the melt and DFT then relaxed. One cell's values scatter about the glass's. Springs kept the hot anions from pairing. So fast a quench leaves more disorder than a real glass has, and the composition may really crystallise or unmix. VASP then calculated the cells in r²SCAN+rVV10 at one k-point, without spin. A cell counts as relaxed if no force is over 0.15 eV/Å. A learned potential proposes how the ions follow a strain or a field, and directions in which it slides are pinned. That can leave one cell's modulus a fifth too high. The moduli are Voigt's averages, an upper bound. Neighbours are counted within 1.32 times the cation's usual distance to its three nearest anions, and their means are over the cations. The mean bond length averages each kind of bond's median. The formation energy is from the elements' crystals and molecules, whose runs had their own cutoff and k-meshes, with no correction. The electrons' responses are plain r²SCAN's. The spectrum is of independent electrons on a finer mesh, with the empty bands raised by HSE06's shift. Tauc's line is fitted where α is 30,000 to 200,000 per cm, and no gap is given where it ends well below the cells' lowest transitions. The index is at 633 nm, from ε∞ in a finite field, with that spectrum's dispersion.", "check_against_measurements": {"summary": "Against measurements on dense films and bulk glasses of oxides and oxynitrides, this method's mean error, and its root-mean-square error in a change, were: density 1% low and 5% (45 cases); Young's modulus 18% low and 21% (29 cases); index 1% high and 3% (34 cases); dielectric constant κ 3% low and 37% (76 cases); Tauc gap 13% low and 23% (31 cases, and 1 with no value). Over amorphous materials of all sorts, they were 1% high and 2% for 50 bond lengths, and 1% high and 13% for 53 coordination numbers. No formation energy or thermal conductivity was compared.", "properties": {"density": {"bar": "met", "least_change_taken_as_resolved": "12%"}, "Young's modulus": {"bar": "missed, with an error in a change of 21% (23% among films), against a bar of 11% and 64% for predicting no change", "least_change_taken_as_resolved": "26%"}, "refractive index": {"bar": "missed, with an error in a change of 4.1% among films, against a bar of 3.5% and 19% for predicting no change", "least_change_taken_as_resolved": "7%"}, "dielectric constant κ": {"bar": "missed, with an error in a change of 37% (45% among films), against a bar of 15% and 90% for predicting no change", "least_change_taken_as_resolved": "57%"}, "Tauc gap": {"bar": "missed, with an error in a change of 23%, against a bar of 9% and 39% for predicting no change", "least_change_taken_as_resolved": "26%"}, "mean bond length": {"bar": "missed, with an error in a change of 2.7% among films, against a bar of 2% and 22% for predicting no change", "least_change_taken_as_resolved": "4%"}, "mean coordination number": {"bar": "missed, with an error in a change of 13% (15% among films), against a bar of 10% and 69% for predicting no change", "least_change_taken_as_resolved": "17%"}}}, "atoms_in_the_cell": {"Ge": 7, "Nb": 2, "O": 67, "Si": 4, "Ta": 16}, "density_g_per_cm3": 5.715, "youngs_modulus_gpa": 75.808, "mean_coordination": 4.897, "mean_bond_length_angstrom": 1.867, "formation_energy_ev_per_atom": -2.704, "static_dielectric_constant": 13.014, "refractive_index": 1.928, "tauc_gap_ev": 4.788, "bulk_modulus_gpa": 52.338, "shear_modulus_gpa": 30.116, "electronic_dielectric_constant": 3.588, "hse06_gap_between_levels_at_gamma_ev": 4.851, "failures": [], "structure_from_the_learned_potential": {"cubic_cell_side_angstrom": 11.173, "positions_angstrom": {"Ge": [[4.399, 3.983, 1.204], [0.555, 6.866, 4.172], [3.802, 2.051, 10.316], [0.693, 2.308, 0.22], [2.089, 5.753, 8.136], [6.766, 5.981, 2.304], [4.813, 0.943, 1.974]], "Nb": [[4.724, 10.031, 10.547], [6.688, 6.99, 10.217]], "O": [[8.363, 2.995, 1.178], [3.898, 2.482, 1.953], [6.492, 1.218, 2.388], [4.684, 7.384, 5.149], [5.89, 9.572, 4.238], [4.928, 6.527, 10.505], [0.137, 8.516, 3.825], [6.267, 3.473, 7.886], [10.348, 2.885, 10.604], [2.101, 6.602, 4.925], [10.313, 8.773, 7.388], [3.949, 0.531, 3.493], [1.088, 0.656, 3.657], [2.202, 2.844, 10.748], [1.452, 7.494, 0.778], [7.369, 6.418, 0.703], [6.162, 8.851, 10.677], [4.798, 3.483, 10.745], [8.281, 7.941, 9.323], [9.533, 1.552, 3.149], [10.693, 7.061, 10.268], [1.675, 4.143, 7.65], [8.929, 0.667, 0.119], [0.36, 0.762, 10.432], [0.423, 5.986, 2.696], [4.014, 2.188, 8.553], [1.396, 9.988, 8.858], [2.925, 0.395, 10.092], [10.308, 0.161, 8.202], [6.586, 8.994, 6.868], [3.481, 6.15, 7.143], [8.797, 2.58, 8.522], [9.74, 7.966, 1.715], [8.405, 4.043, 6.291], [8.295, 4.455, 10.128], [8.244, 11.07, 6.455], [10.483, 1.709, 5.634], [1.429, 1.454, 8.077], [2.368, 5.969, 9.807], [5.176, 10.437, 8.78], [3.446, 8.755, 10.54], [10.411, 6.355, 5.262], [7.755, 0.147, 9.044], [4.932, 0.879, 0.084], [10.094, 5.037, 0.802], [0.859, 7.038, 7.815], [5.692, 4.629, 2.181], [1.471, 2.931, 5.073], [8.537, 10.403, 2.246], [10.19, 3.964, 4.112], [8.118, 5.397, 3.237], [6.21, 7.423, 3.131], [7.429, 6.377, 5.629], [9.405, 5.701, 7.941], [3.006, 9.255, 3.873], [4.78, 10.205, 1.611], [6.818, 5.902, 8.668], [0.814, 10.324, 6.036], [0.528, 2.609, 1.915], [4.083, 3.144, 6.303], [2.762, 8.562, 6.575], [9.938, 10.549, 4.476], [5.8, 1.118, 6.87], [2.903, 0.761, 6.052], [3.136, 5.174, 1.144], [4.053, 7.575, 1.756], [8.327, 8.395, 4.424]], "Si": [[5.113, 2.507, 7.389], [1.519, 0.391, 9.28], [9.195, 3.892, 0.148], [3.281, 7.159, 5.893]], "Ta": [[6.574, 8.019, 5.244], [11.146, 2.407, 3.804], [1.086, 8.991, 7.338], [2.519, 11.056, 4.472], [9.508, 9.168, 3.294], [10.916, 6.729, 1.04], [3.14, 6.823, 0.188], [9.381, 1.127, 9.491], [10.116, 0.038, 6.204], [4.635, 8.853, 2.985], [8.92, 5.232, 4.952], [8.288, 1.127, 1.85], [2.293, 2.572, 6.697], [9.869, 7.33, 8.637], [6.709, 10.806, 7.578], [7.92, 4.354, 8.196]]}}, "structure_relaxed_by_dft": {"cubic_cell_side_angstrom": 11.152, "positions_angstrom": {"Ge": [[4.393, 3.977, 1.23], [0.559, 6.866, 4.171], [3.799, 2.051, 10.298], [0.678, 2.313, 0.204], [2.097, 5.729, 8.128], [6.776, 5.978, 2.316], [4.795, 0.921, 1.974]], "Nb": [[4.719, 10.011, 10.515], [6.706, 6.963, 10.198]], "O": [[8.323, 3.005, 1.13], [3.892, 2.471, 1.985], [6.472, 1.209, 2.407], [4.679, 7.356, 5.119], [5.881, 9.576, 4.242], [4.956, 6.498, 10.537], [0.158, 8.525, 3.827], [6.213, 3.49, 7.907], [10.319, 2.894, 10.549], [2.09, 6.578, 4.953], [10.315, 8.774, 7.335], [3.906, 0.447, 3.463], [1.072, 0.637, 3.642], [2.196, 2.848, 10.723], [1.458, 7.504, 0.762], [7.395, 6.43, 0.726], [6.154, 8.821, 10.598], [4.794, 3.483, 10.74], [8.276, 7.926, 9.248], [9.482, 1.587, 3.183], [10.656, 7.006, 10.224], [1.648, 4.128, 7.644], [8.919, 0.658, 0.131], [0.349, 0.752, 10.427], [0.45, 5.982, 2.694], [3.988, 2.173, 8.523], [1.383, 9.943, 8.87], [2.922, 0.379, 10.1], [10.288, 0.176, 8.19], [6.536, 8.965, 6.869], [3.497, 6.132, 7.146], [8.713, 2.585, 8.544], [9.739, 7.96, 1.705], [8.333, 3.986, 6.265], [8.292, 4.55, 10.094], [8.225, 11.027, 6.445], [10.477, 1.705, 5.64], [1.436, 1.419, 8.064], [2.378, 5.95, 9.8], [5.127, 10.456, 8.74], [3.454, 8.714, 10.504], [10.394, 6.379, 5.268], [7.72, 0.117, 9.03], [4.948, 0.884, 0.079], [10.105, 5.009, 0.818], [0.874, 7.023, 7.794], [5.696, 4.627, 2.199], [1.472, 2.924, 5.058], [8.526, 10.403, 2.24], [10.205, 3.975, 4.153], [8.138, 5.401, 3.253], [6.216, 7.431, 3.132], [7.421, 6.369, 5.644], [9.368, 5.7, 7.829], [2.972, 9.182, 3.886], [4.784, 10.168, 1.574], [6.781, 5.923, 8.608], [0.842, 10.316, 6.017], [0.512, 2.586, 1.905], [4.063, 3.161, 6.283], [2.801, 8.555, 6.577], [9.94, 10.545, 4.455], [5.794, 1.141, 6.824], [2.92, 0.76, 6.024], [3.121, 5.167, 1.173], [4.06, 7.565, 1.765], [8.315, 8.393, 4.424]], "Si": [[5.094, 2.511, 7.365], [1.511, 0.369, 9.285], [9.177, 3.915, 0.12], [3.29, 7.139, 5.891]], "Ta": [[6.562, 7.999, 5.238], [11.137, 2.406, 3.805], [1.109, 8.974, 7.322], [2.469, 10.982, 4.487], [9.494, 9.163, 3.277], [10.912, 6.717, 1.027], [3.155, 6.813, 0.198], [9.331, 1.12, 9.482], [10.094, 0.026, 6.196], [4.622, 8.851, 2.999], [8.917, 5.217, 4.979], [8.265, 1.155, 1.857], [2.292, 2.555, 6.694], [9.864, 7.309, 8.576], [6.666, 10.789, 7.55], [7.876, 4.364, 8.161]]}}, "run_times": ["melt and quench on the learned potential PET-MAD-S 1.6 (with VASP's single points, to correct its pressure), 6 runs (96 to 99 atoms): 5,624 to 8,485 s each on 4 vCPUs (AMD EPYC).", "r²SCAN+rVV10 relaxation in VASP, 6 runs (96 to 99 atoms): 515 to 1,199 s each on 16 vCPUs (AMD EPYC, Intel Xeon).", "r²SCAN response to a field in VASP, 4 runs (96 to 99 atoms): 1,804 to 4,428 s each on 16 vCPUs (AMD EPYC).", "r²SCAN response to a field in VASP (again, by damped steps, as the Born charges had missed their sum rule) (99 atoms): 5,505 s on 16 vCPUs (AMD EPYC).", "r²SCAN+rVV10 force constants in VASP, 4 runs (96 to 99 atoms): 980 to 1,728 s each on 16 vCPUs (AMD EPYC).", "r²SCAN+rVV10 elastic constants in VASP, 6 runs (96 to 99 atoms): 1,131 to 2,653 s each on 16 vCPUs (AMD EPYC, Intel Xeon).", "HSE06 levels in VASP, 4 runs (96 to 99 atoms): 192 to 379 s each on 16 vCPUs (AMD EPYC, Intel Xeon).", "r²SCAN optical spectrum in VASP, 4 runs (96 to 99 atoms): 574 to 1,180 s each on 16 vCPUs (AMD EPYC)."]}